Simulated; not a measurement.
{"formula": "K2HfH6", "space_group": "P-62m", "property": "point defect", "of": {"defect": "interstitial H"}, "method": {"name": "HSE06 supercell at one k-point, with the atoms held where r²SCAN left them after a search in PBEsol, and corrected for its size", "program": "VASP 6.6.1, with our DFT code for the band gap and the permittivities, and pydefect 0.10.1 for the correction", "known_error": "Hydrogen's levels were 0.09 eV from measured ones on average in eight semiconductors, though in wide gaps it came out deep where a shallow state is also seen."}, "notes": ["Charges from +1 to −1 were calculated, in a supercell of 81 atoms whose images lie 9.8 Å apart. There, at one mean-value k-point, away from Γ, VASP relaxed 13 defect structures with PBEsol, and then, with r²SCAN, the best at each charge that the defect held. A relaxation stops, often at its first step in the second functional, once it is predicted to gain under 4 meV more in the first or 8 meV in the second, and that gain is counted. One that runs out of steps may have up to 50 meV left. The size correction (after Kumagai and Oba) uses a static permittivity of 5.9 to 8.9 by axis.", "Only its likeliest places were calculated, so a lower one may have been missed. Only the nearest neighbours are listed, so longer bonds may be left out.", "The remaining notes are on the crystal's structure and ground state.", "The gap in r²SCAN is typically 20 to 30% too narrow, by our tests."], "caution": "Some of these results are doubtful; see the notes after them.", "values": {"host_band_gap_eV": 4.88, "stable_charges": [1, -1], "transition_levels": [{"charges": "+1/-1", "above_valence_band_eV": 2.92, "below_conduction_band_eV": 1.97}]}, "structure": {"cell": {"a": 6.318, "c": 3.257}, "sites": [["K", "2c", "1/3", "2/3", 0], ["Hf", "1b", 0, 0, 0.5], ["H", "3f", 0.1972, 0, 0], ["H", "3g", 0.6916, 0, 0.5]], "relaxed_in": "r²SCAN", "starting_structure": "a guess, made by putting other elements into another crystal's structure, and relaxing or resizing it with learned potentials"}, "ground_state": {"method": "r²SCAN", "program": "our DFT code", "energy_above_hull_meV_per_atom": 0, "magnetic_order": "none"}, "notes_on_the_results": {"notes": ["VASP then ran HSE06 on three of the defect's structures and on the perfect cell, with the atoms held. Those are the states that were stable in r²SCAN or might become so, and the hybrid hasn't tested any other charge. The valence-band top is the perfect cell's highest level, moved by r²SCAN's step from its k-point to the true top, and the gap of 4.9 eV is HSE06's by our DFT code. These values leave out spin–orbit coupling, which narrows the ground state's gap by 0.10 eV.", "As the Fermi level rises through the gap, the defect's charge goes from +1 to −1. (+1/−1) lies 2.92 eV above the valence-band top and 1.97 eV below the conduction-band bottom. It takes more than one electron at once (negative U), and there the charge 0 lies 0.55 eV higher.", "Counting from the valence-band top, the study from r²SCAN's energies, in the same gap, has (+1/−1) at 2.86 eV.", "At a charge of −1, it has 1 Hf at 1.94 Å, 4 H at 2.03 to 2.16 Å and 4 K at 2.58 Å. At a charge of +1, it has 1 H at 0.82 Å.", "HSE06 often makes so wide a gap too narrow, by a few tenths of an eV or, in the widest, by over 2 eV, so levels may lie further from one edge or both than is given, and one just inside the true gap may be missed."]}, "run_times": {"this_property": ["Our DFT code, r²SCAN single point (9 atoms, 112 k-points): 7 s on 4 vCPUs (Intel Xeon).", "Our DFT code, HSE06 single point with band energies (9 atoms, 54 k-points, bands at 4 k-points): 17 s on 16 vCPUs (Intel Xeon).", "Our DFT code, r²SCAN single point with band energies (9 atoms, 225 k-points, bands at 4 k-points): 13 s on 4 vCPUs (Intel Xeon).", "Our DFT code, r²SCAN DFPT Γ-point phonons, permittivity and Born charges with their ground state (9 atoms, 112 k-points, further k-points of its own for the field's response): 12 s on 16 vCPUs (Intel Xeon).", "pydefect, finite-size charge corrections, 15 runs: 2 to 3 s each on 4 vCPUs, summing to 35 s.", "Its runs, timed or not, include those on the perfect crystal, and the semilocal search for the defect's structures."]}}